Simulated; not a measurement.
{"formula": "Tl2SbF5", "space_group": "Cmcm", "property": "Bader charges", "method": {"name": "r²SCAN+rVV10, with Bader's analysis of the density", "program": "our DFT code", "known_error": "In our tests on over 100 crystals, our DFT code's and VASP's mean charges of an element differed by 0.01 e in the median, and by about 0.3 e at most, in perchlorates, where our DFT code's match a calculation with all the electrons."}, "notes": ["A Bader charge is not an oxidation state: in a salt it's usually smaller, and in an alloy it also counts how the atoms share the space.", "Our own script averages the atoms' charges, and gives any maximum of the density on a bond between two like atoms of a non-metal or metalloid to those atoms.", "The values leave out spin–orbit coupling.", "The remaining notes are on the crystal's structure and ground state.", "Without spin–orbit coupling, the gap in r²SCAN+rVV10 of a halide of Tl or Pb is typically about 10% too narrow.", "With spin–orbit coupling a gap in r²SCAN+rVV10 is usually too narrow, so it needn't be nearer the real one than the gap without."], "values": {"mean_charges_e": {"Tl": 0.89, "Sb": 2.18, "F": -0.79}, "mean_basin_volumes_Å3": {"Tl": 26.8, "Sb": 18.5, "F": 14.2}}, "structure": {"cell": {"a": 6.388, "b": 13.407, "c": 6.68}, "sites": [["Tl", "4c", 0, 0.0623, 0.25], ["Tl", "4c", 0, 0.7449, 0.25], ["Sb", "4c", 0, 0.4111, 0.25], ["F", "4c", 0, 0.2639, 0.25], ["F", "16h", 0.2294, 0.38, 0.0359]], "relaxed_in": "r²SCAN+rVV10", "starting_structure": "a calculated one from the Materials Project"}, "ground_state": {"method": "r²SCAN+rVV10", "program": "our DFT code", "energy_above_hull_meV_per_atom": 0, "magnetic_order": "none"}, "run_times": {"this_property": ["Our DFT code, r²SCAN+rVV10 single point with Bader charges (16 atoms, 144 k-points): 15 s on 16 vCPUs (Intel Xeon)."]}}